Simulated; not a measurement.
{"formula": "Sr2CuInO3S", "space_group": "P4/nmm", "property": "elastic stiffness", "method": {"name": "r²SCAN, from the stresses under strains of about 1% with the atoms relaxed, at 0 K", "program": "dft", "known_error": "In our tests of r²SCAN on semiconductors and insulators without moments, the bulk modulus was typically 6% from the measured one (167 crystals), and the shear modulus 4%, mostly too high (57)."}, "notes": ["The constants are the independent ones, in Voigt's notation, with x along a and y in the plane of a and b.", "The first three moduli are a polycrystal's, as Hill's means of Reuss's and Voigt's bounds, and they give the sound speeds and the Debye temperature. The hydrostatic bulk modulus is a single crystal's, in the limit of zero pressure. The minimum conductivity is Cahill's estimate of what vibrations alone would carry in the same solid fully disordered, at high temperature, and isn't the crystal's.", "An elastically stable crystal can still have unstable vibrations.", "The remaining notes are on the crystal's structure and ground state.", "r²SCAN puts Cu's and Ag's filled d levels too high, so such a compound's gap is typically 0.8 to 1.5 eV too narrow, and can close."], "values": {"bulk_modulus_GPa": 93.1, "shear_modulus_GPa": 39.0, "young_modulus_GPa": 103, "poisson_ratio": 0.32, "elastically_stable": true, "elastic_constants_GPa": {"C11": 146, "C12": 99.5, "C13": 60.5, "C33": 122, "C44": 44.4, "C66": 49.9}, "density_g_per_cm3": 5.55, "hydrostatic_bulk_modulus_GPa": 91.3, "bulk_modulus_bounds_GPa": [91.3, 95.0], "shear_modulus_bounds_GPa": [37.5, 40.6], "universal_anisotropy_index": 0.46, "bulk_over_shear_modulus": 2.39, "young_moduli_along_x_y_z_GPa": [74.2, 74.2, 92.0], "linear_compressibilities_along_x_y_z_per_TPa": [2.72, 2.72, 5.51], "longitudinal_sound_speed_km_per_s": 5.12, "transverse_sound_speed_km_per_s": 2.65, "mean_sound_speed_km_per_s": 2.97, "debye_temperature_K": 349, "minimum_lattice_thermal_conductivity_W_per_m_K": 0.9}, "structure": {"origin_choice": 2, "cell": {"a": 4.09, "c": 15.518}, "sites": [["Sr", "2c", 0.25, 0.25, 0.1767], ["Sr", "2c", 0.25, 0.25, 0.4132], ["Cu", "2a", 0.75, 0.25, 0], ["In", "2c", 0.25, 0.25, 0.6998], ["O", "2c", 0.25, 0.25, 0.5651], ["O", "4f", 0.75, 0.25, 0.276], ["S", "2c", 0.25, 0.25, 0.9158]], "relaxed_in": "r²SCAN", "starting_structure": "a calculated one from the Materials Cloud three-dimensional crystals database, as copied in the data set Massive Atomic Diversity"}, "ground_state": {"method": "r²SCAN", "program": "dft", "energy_above_hull_meV_per_atom": 68, "magnetic_order": "none"}, "run_times": {"this_property": ["r²SCAN relaxation in a fixed cell for the elastic constants, 4 runs (16 atoms, 72 k-points): from 16 s (6 steps) to 21 s (7 steps) on 16 vCPUs (AMD EPYC), summing to 71 s.", "r²SCAN relaxation in a fixed cell for the elastic constants (16 atoms, 72 k-points, 3 steps): 25 s on 4 vCPUs (AMD EPYC).", "Together these used 21 vCPU-minutes."]}}